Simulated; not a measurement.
{"formula": "K2BiF5", "space_group": "Pnma", "property": "band gap under pressure", "method": {"name": "r²SCAN, from cells of slightly less and more volume with the shape and atoms relaxed, at 0 K", "program": "dft", "known_error": "In our tests of r²SCAN on nine mostly stiff crystals without moments, the gap's dE/d ln V was on average 1.0 eV from the measured one and its dE/dP 7 meV per GPa, though a soft crystal's error per GPa can be many times that."}, "notes": ["The slopes leave out spin–orbit coupling, which can change them.", "The remaining notes are on the crystal's structure and ground state.", "Without spin–orbit coupling, the gap in r²SCAN of a compound of Pb, Bi or Po can be far wider than the real one, as it is in PbTe and Bi₂Te₃.", "With spin–orbit coupling a gap in r²SCAN is usually too narrow, so it needn't be nearer the real one than the gap without."], "caution": "The crystal's structure or ground state is in some doubt; see the notes after the results.", "values": {"gap_slope_with_pressure_meV_per_GPa": -53.2, "gap_slope_with_log_volume_eV": 1.51, "least_direct_gap_slope_with_log_volume_eV": 1.51, "hydrostatic_bulk_modulus_GPa": 28.4}, "structure": {"cell": {"a": 11.195, "b": 7.514, "c": 6.617}, "sites": [["K", "8d", 0.1689, 0.0022, 0.0078], ["Bi", "4c", 0.044, 0.25, 0.5682], ["F", "4c", 0.1713, 0.25, 0.3143], ["F", "4c", 0.2189, 0.25, 0.7256], ["F", "4c", 0.4933, 0.25, 0.5967], ["F", "8d", 0.0951, 0.5414, 0.6176]], "relaxed_in": "r²SCAN", "starting_structure": "a calculated one from the Materials Project"}, "ground_state": {"method": "r²SCAN", "program": "dft", "energy_above_hull_meV_per_atom": 0, "band_gap_eV": 5.29, "band_gap_with_spin_orbit_eV": 4.61, "magnetic_order": "none"}, "notes_on_the_results": {"notes": ["With 2% less and more volume (steps of 0.02 in ln V), and the shape and atoms relaxed, the pressure changes by +0.58 and −0.56 GPa, which is a bulk modulus of 28.4 GPa. Each 1% of volume changes a by 0.63%, b by 0.19% and c by 0.18%.", "The r²SCAN gap changes by −34 meV when squeezed and by +27 meV when stretched, so dE/d ln V is 1.51 eV and dE/dP is −53.2 meV per GPa.", "The gap stays direct, so the least direct gap has nearly the same slope.", "The remaining notes are on the crystal's structure and ground state.", "Learned potentials relaxed some other structures of this formula and put them higher, and DFT didn't calculate them, so one may still be lower.", "The ground state's band edges weren't searched for again with spin–orbit coupling, so its gap with that may be too wide."]}, "run_times": {"this_property": ["r²SCAN relaxation in a fixed cell, 8 runs (32 atoms, 72 k-points): from 14 s (1 step) to 40 s (6 steps) on 16 vCPUs, summing to 3.6 min.", "r²SCAN single point with band energies, 3 runs (32 atoms, 18 k-points, bands at 33 k-points): 12 to 15 s each on 16 vCPUs, summing to 41 s.", "Together these used 69 vCPU-minutes."]}}